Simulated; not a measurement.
{"formula": "CsK2SbF6", "space_group": "R3", "property": "relaxed structure and formation energy", "method": {"name": "r²SCAN", "program": "dft", "known_error": "On oxides and halides in our tests, it missed measured formation enthalpies by 0.07 eV per atom and volumes by 1% on average. Its competing phases and elements may have used any of our builds. Put on one zero, their energies agreed within 0.13 meV per atom in nine of ten, but about one magnetic run in fifty ended in another state."}, "notes": ["A learned potential took the relaxation's first steps, and DFT finished it. No distortion of lower symmetry was looked for, except any that an order of spins or orbitals brings, so the crystal may be unstable against one.", "The values with spin–orbit coupling rest on a further run, with no atom moved. All the others leave it out.", "The hull is built from a list of measured and predicted phases of these elements, in the same method. Most of those were relaxed by a learned potential and then loosely by DFT, which in a few left the potential's cell as it was.", "A label such as K1 counts that element's sites, in the structure's order.", "The formation energy is relative to bcc Cs, bcc K, rhombohedral Sb and F₂ molecules.", "The gap of a halide in r²SCAN is typically 25 to 35% too narrow, by our tests."], "values": {"formation_energy_eV_per_atom": -2.8, "energy_above_hull_meV_per_atom": 52, "cohesive_energy_eV_per_atom": 3.82, "band_gap_eV": 4.95, "gap_is_direct": true, "least_direct_gap_eV": 4.95, "density_g_per_cm3": 3.63, "volume_Å3_per_atom": 20.43, "magnetic_order": "none", "formation_energy_with_spin_orbit_eV_per_atom": -2.795, "band_gap_with_spin_orbit_eV": 4.92, "least_direct_gap_with_spin_orbit_eV": 4.92, "dimensions_of_bonding": 3, "is_polar": true, "nearest_neighbours_Å": {"Sb–F": 2.04, "K–F": 2.55, "Cs–F": 2.92}, "neighbours": {"Cs": "6 F (3 at 2.92 and 3 at 3.08 Å) [CsF₆ octahedron, angles 75 to 109°; 3 more F at 3.77 Å]", "K1": "6 F (3 at 2.62 and 3 at 2.72 Å)", "K2": "6 F (3 at 2.55 and 3 at 2.72 Å)", "Sb": "6 F (3 at 2.04 and 3 at 2.33 Å)", "F1": "1 Sb at 2.33 Å, 2 K at 2.55 and 2.62 Å and 1 Cs at 3.08 Å", "F2": "1 Sb at 2.04 Å, 2 K at 2.72 Å and 1 Cs at 2.92 Å"}, "shortest_distances_of_other_pairs_Å": {"K–Sb": 3.62, "Cs–K": 3.69}, "lowest_mixture_of_other_formulas": [{"formula": "Cs2SbF5", "space_group": "Cmcm", "share_of_atoms": 0.4, "formation_energy_eV_per_atom": -2.838, "structure_is_from": "the Materials Project"}, {"formula": "K2SbF5", "space_group": "Cmcm", "share_of_atoms": 0.4, "formation_energy_eV_per_atom": -2.828, "structure_is_from": "the Materials Project"}, {"formula": "KF", "space_group": "Fm-3m", "share_of_atoms": 0.2, "formation_energy_eV_per_atom": -2.929, "structure_is_from": "the Materials Project"}], "energy_above_that_mixture_meV_per_atom": 52}, "structure": {"cell": {"a": 6.779, "c": 15.4}, "sites": [["Cs", "3a", 0, 0, 0], ["K", "3a", 0, 0, 0.2393], ["K", "3a", 0, 0, 0.747], ["Sb", "3a", 0, 0, 0.5119], ["F", "9b", 0.0104, 0.3533, 0.8095], ["F", "9b", 0.1127, 0.6722, 0.2673]], "relaxed_in": "r²SCAN", "before_relaxation": {"source": "a calculated one from the Alexandria database", "space_group": "R3", "cell": {"a": 6.819, "c": 16.323}, "sites": [["Cs", "3a", 0, 0, 0], ["K", "3a", 0, 0, 0.2281], ["K", "3a", 0, 0, 0.7411], ["Sb", "3a", 0, 0, 0.5139], ["F", "9b", 0.0011, 0.3565, 0.7998], ["F", "9b", 0.1076, 0.675, 0.2659]]}}, "notes_on_the_results": {"notes": ["Another structure of this formula, one from the Materials Project in space group Fm-3m, lies 197 meV per atom above the crystal.", "No moments survive from a start with parallel spins.", "The band gap is direct, at the zone-boundary point k = (0, 0, 1.5). Here k is in the reciprocal axes of the conventional cell."]}, "run_times": {"relaxation_and_ground_state": ["The learned potential PET-MAD, first guess at the structure, which DFT may not use (10 atoms): 15 s on 4 vCPUs (Intel Xeon).", "r²SCAN single point, 3 runs (10 atoms): from 7 s (3×3×3 k-mesh) to 20 s (6×6×6 k-mesh) on 4 vCPUs (Intel Xeon), summing to 38 s.", "r²SCAN relaxation (10 atoms, 50 k-points, 5 steps): 16 s on 4 vCPUs (Intel Xeon).", "r²SCAN single point with band energies, 2 runs (10 atoms, 50 k-points): 16 s (bands at 27 k-points) and 25 s (bands at 81 k-points) on 4 vCPUs (Intel Xeon).", "r²SCAN+SOC single point with band energies (10 atoms, 3×3×3 k-mesh, bands at 9 k-points): 21 s on 4 vCPUs (Intel Xeon).", "Together these used 8.7 vCPU-minutes."]}}